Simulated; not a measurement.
{"formula": "K3Tl3CaBr8", "space_group": "R-3m", "property": "spin–orbit splittings at the band edges", "method": {"name": "r²SCAN with spin–orbit coupling", "program": "dft", "known_error": "In our tests on 11 semiconductors with no atom heavier than tellurium, r²SCAN's split-off energies were typically 5% under the measured ones (in Carrier and Wei, arXiv:cond-mat/0403409), while its gaps are usually too narrow, and its spin splittings have had only one test against measurement (Sakano et al., arXiv:1205.3005)."}, "notes": ["The bands, and so the gap, were made self-consistent with spin–orbit coupling, with no atom moved.", "The crystal has an inversion, which with time reversal keeps every level twofold, so no band's spins are split.", "Coordinates of k are in the reciprocal axes of the conventional cell.", "The remaining notes are on the crystal's structure and ground state.", "Without spin–orbit coupling, the gap in r²SCAN+rVV10 of a halide of Tl or Pb is typically about 10% too narrow.", "With spin–orbit coupling a gap in r²SCAN+rVV10 is usually too narrow, so it needn't be nearer the real one than the gap without."], "values": {"r²SCAN_gap_without_the_coupling_eV": 3.95, "r²SCAN_gap_with_the_coupling_eV": 3.67, "valence_top_at": "zone-boundary point k = (0, 0, 1.5)", "conduction_bottom_at": "zone-boundary point k = (0, 0, 1.5)", "valence_spin_splitting_meV": 0, "valence_spin_splitting_coefficient_α_eV_Å": 0, "conduction_spin_splitting_meV": 0, "conduction_spin_splitting_coefficient_α_eV_Å": 0}, "structure": {"cell": {"a": 9.211, "c": 22.836}, "sites": [["K", "9d", 0.5, 0, 0.5], ["Tl", "9e", 0.5, 0, 0], ["Ca", "3b", 0, 0, 0.5], ["Br", "6c", 0, 0, 0.2474], ["Br", "18h", 0.1496, 0.8504, 0.573]], "relaxed_in": "r²SCAN+rVV10", "starting_structure": "a calculated one from the Alexandria database"}, "ground_state": {"method": "r²SCAN+rVV10", "program": "dft", "energy_above_hull_meV_per_atom": 30, "magnetic_order": "none"}, "notes_on_the_results": {"notes": ["Without the coupling, the valence edge at the zone-boundary point k = (0, 0, 1.5) has three levels within 171 meV. With it, the second pair of levels there lies 175 meV lower than the first, and the third 193 meV lower. The closest fit to one threefold level has a split-off energy of 28 meV. That doesn't count as a value, since the fit misses one of the levels by 7.7 meV.", "Without the coupling, the conduction edge isn't a threefold level that lies clear of the other bands, so it gets no split-off energy."]}, "run_times": {"this_property": ["r²SCAN single point, 2 runs (15 atoms): 13 s (16 k-points) and 26 s (4×4×4 k-mesh) on 4 vCPUs (Intel Xeon).", "r²SCAN single point with band energies (15 atoms, 16 k-points, bands at 30 k-points): 9 s on 16 vCPUs (Intel Xeon).", "r²SCAN single point with band energies (15 atoms, 16 k-points, bands at 3 k-points): 14 s on 4 vCPUs (Intel Xeon).", "r²SCAN+SOC single point with band energies (15 atoms, 16 k-points, with a search for the band edges over many further k-points): 15 s on 16 vCPUs (Intel Xeon).", "Together these used 9.9 vCPU-minutes."]}}